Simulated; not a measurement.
{"formula": "Li3PrSb2", "space_group": "P-3m1", "property": "electric field gradients and quadrupole couplings", "method": {"name": "r²SCAN", "program": "our DFT code", "known_error": "In our tests on 74 crystals, 83 quadrupole couplings of various elements lay typically 10% from the measured ones, and within 25% four times in five, though small ones can be far off."}, "notes": ["The gradients are for atoms at rest. Vzz is the tensor's principal value of largest size. A coupling is the size of eQVzz/h, for the isotope's tabulated quadrupole moment Q (Stone, IAEA, INDC(NDS)-0833, 2021). A site's number counts its element's sites in the structure's order.", "Spin–orbit coupling is left out, which can move the gradients at and beside Sb. In our tests it moved some heavy elements' by next to nothing, and Bi's in Bi₂Se₃ by over half.", "In our tests on five metals of lanthanides with 4f in the core, each relaxed in both codes, our DFT code's and VASP's gradients at atoms other than the lanthanide and Pt differed by up to a quarter, and small ones and their asymmetries by more.", "Any hyperfine field from the 4f moments of Pr is left out.", "The remaining notes are on the crystal's structure and ground state.", "Pr is calculated as trivalent, with its 4f electrons held in the core, so their moment and levels are left out. Its PAW file is pslibrary's, regenerated with an added f projector that was set by agreement with VASP.", "The ground state's values with spin–orbit coupling are our DFT code's without it, plus the changes that VASP finds in r²SCAN, since our DFT code can't add it with our PAW files that hold 4f electrons in the core."], "caution": "Some of these results are doubtful; see the notes after them.", "values": {"sites": {"Li1": {"Vzz_1e21_V_per_m2": -0.02}, "Li2": {"Vzz_1e21_V_per_m2": 0.02}, "Pr": {"Vzz_1e21_V_per_m2": null}, "Sb": {"Vzz_1e21_V_per_m2": 0.99, "asymmetry": 0.0, "Vzz_axis": "along c (towards a neighbouring Li)", "isotope": "121Sb", "quadrupole_coupling_size_MHz": 12.9, "highest_NQR_line_MHz": 3.88}}}, "structure": {"cell": {"a": 4.608, "c": 7.397}, "sites": [["Li", "1a", 0, 0, 0], ["Li", "2d", "1/3", "2/3", 0.1442], ["Pr", "1b", 0, 0, 0.5], ["Sb", "2d", "1/3", "2/3", 0.7574]], "relaxed_in": "r²SCAN", "starting_structure": "a calculated one from the Materials Project"}, "ground_state": {"method": "r²SCAN", "program": "our DFT code", "energy_above_hull_meV_per_atom": 0, "magnetic_order_without_4f_moments": "none"}, "notes_on_the_results": {"notes": ["In 10²¹ V/m², Vzz comes out as −2.27 (asymmetry 0.00) at Pr. That isn't given as a value, since the 4f electrons are frozen as a round shell, which leaves out their own gradient.", "By Löwdin's projections, Sb's p orbital along the axis of Vzz holds 1.48 electrons, and the two across it 1.48 each on average. These counts move charge from anions to cations, so they compare only between sites with like neighbours, and to about 0.03 electron. In our tests an imbalance of under 0.2 electron followed the gradient poorly.", "At Li1 and Li2, a coarser mesh of k-points may change the gradient by up to a quarter, or by 0.04 × 10²¹ V/m² where it is small.", "At Li1 the asymmetry comes out as 0.00, and 7Li's coupling and highest NQR line as 0.018 and 0.009 MHz. Only Vzz is given as a value, and it shows only that the gradient is near zero, since in a metal so small a one may be mostly the k-mesh's noise.", "At Li2 the asymmetry comes out as 0.00, and 7Li's coupling and highest NQR line as 0.015 and 0.008 MHz. Only Vzz is given as a value, and it shows only that the gradient is near zero, since in a metal so small a one may be mostly the k-mesh's noise.", "The remaining notes are on the crystal's structure and ground state.", "The ground state's bands, in r²SCAN, touch or overlap only slightly, and that functional can close a real gap."]}, "run_times": {"this_property": ["Our DFT code, r²SCAN single point with electric field gradients (6 atoms, 3,564 k-points): 11 s on 16 vCPUs (AMD EPYC).", "Our DFT code, r²SCAN single point with electric field gradients (6 atoms, 1,728 k-points): 16 s on 4 vCPUs (AMD EPYC).", "Our DFT code, r²SCAN single point (6 atoms, 847 k-points): 11 s on 4 vCPUs (AMD EPYC).", "Together these used 4.7 vCPU-minutes."]}}